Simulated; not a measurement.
{"formula": "MgB2", "space_group": "P6/mmm", "property": "sound speeds, the Debye temperature, and rough estimates of the thermal conductivity", "method": {"name": "Christoffel's equation for sound, starting from the crystal as relaxed in optB86b-vdW", "program": "VASP 6.6.1", "run_in": "optB86b-vdW", "by_quantity": ["Debye temperature, longitudinal speed of sound, transverse speed of sound: optB86b-vdW, from the elastic constants"], "in_general": "The elastic constants, from strained cells in the ground state's own method, give the speeds and the Debye temperature. Cahill's model gives the conductivity of a glass, and Slack's formula a rough one for the crystal, with no scattering calculated and the anharmonicity guessed from Poisson's ratio. In our test on 51 measured crystals, with r²SCAN's elastic constants, Slack's was typically off by a factor of 2.6, either way. The ground state's own program gives the stresses. Our own scripts fit the elastic constants to them, and apply the published formulas."}, "structure": {"cell": {"a": 3.076, "c": 3.506}, "sites": [["Mg", "1a", 0, 0, 0], ["B", "2d", "1/3", "2/3", 0.5]], "relaxed_in": "optB86b-vdW", "starting_structure": "a measured one from the Crystallography Open Database"}, "values": {"longitudinal_sound_speed_of_a_polycrystal_in_km/s": 10.79, "shear_sound_speed_of_a_polycrystal_in_km/s": 6.73, "Debye_mean_of_the_sound_speeds_in_km/s": 7.23, "highest_sound_speed_in_any_direction_in_km/s": 12.64, "lowest_sound_speed_in_any_direction_in_km/s": 5.23, "acoustic_impedance_of_a_polycrystal_in_MRayl": 28.6, "Debye_temperature_from_the_elastic_constants_in_K": 1013, "least_lattice_thermal_conductivity_at_300_K_by_Cahill's_model_in_W/(m_K)": 1.74, "lattice_thermal_conductivity_at_300_K_by_Slack's_formula_in_W/(m_K)": null}, "notes_on_the_results": {"notes": ["Sound, from the elastic constants by VASP's optB86b-vdW: in a polycrystal 10.79 km/s lengthwise and 6.73 in shear, from a bulk modulus of 149 GPa, a shear modulus of 120 GPa and a density of 2.66 g/cm³. Its acoustic impedance is 28.6 MRayl.", "The three waves' speeds in km/s are 12.64, 8.31 and 5.23 along a; 9.99, 5.23 and 5.23 along c. Over all directions they range from 5.23 to 12.64.", "Debye temperature: 1013 K, from a mean speed of 7.23 km/s, which is over the single crystal's directions and weights the slowest waves most.", "Cahill's model gives 1.74 W/(m K) at 300 K for the conductivity that its lattice would have as a glass, which is roughly the least that it could have.", "In optB86b-vdW it is a metal, whose electrons carry and scatter heat, so Slack's estimate is left out."]}, "run_times": {"this_calculation": ["The learned potential PET-OMat, finite-difference Hessian to precondition DFT's relaxation, 4 runs (3 atoms): 1 to 8 s each on 4 vCPUs (AMD EPYC), summing to 18 s.", "VASP, optB86b-vdW relaxation in a fixed cell for the elastic constants, 4 runs (3 atoms, 12,096 k-points): from 37 s (1 step) to 4.4 min (3 steps) on 16 vCPUs (AMD EPYC), summing to 10 min.", "Together these used 2.7 vCPU-hours."]}}